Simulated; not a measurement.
{"formula": "Ta2AlC", "space_group": "P6_3/mmc", "property": "orbital make-up of the electronic states", "method": {"name": "r²SCAN, with Löwdin's projections of the states", "program": "our DFT code", "known_error": "In our tests on 61 crystals, our DFT code and VASP agreed within 0.05 eV on a centre and 1 point on a share nine times in ten, but another choice of orbitals often changes a share by 10 to 60% of itself, and typically moves a centre by 0.1 eV, or by 0.3 for an early metal's d and 0.7 for a metal's p."}, "notes": ["Our DFT code projects the states on free atoms' orbitals, made orthogonal by Löwdin's method, and our own script averages over energy, so counts and shares are approximate.", "A shell's centre is the mean energy of the middle 80% of its filled states, over all its element's atoms, and its marks are the means around their 10% and 90% points. Its count includes its share of the bonds, so a formally empty shell has one too.", "Energies are from the Fermi level, and states are counted down to −17 eV. A shell may have gaps between its marks, so its centre is a mean and needn't be a level. Weight in a distant band can pull a mark far out, and the centre too.", "Densities of states are of both spins, and are converged to about 5%, except beside narrow peaks and in dips. Those at the Fermi level are averaged over about 0.1 eV, so beside a steep edge they take in its tail.", "The rest of the states lies in shells that aren't named, such as most elements' outer s, or in no orbital, as between the atoms. Most metals' empty p shells aren't projected on, so their neighbours' counts and shares take in part of that weight.", "These states are calculated without spin–orbit coupling, which would split Ta 5d."], "values": {"filled_shells": {"Ta 5d": {"electrons_per_atom": 4.0, "centre_eV": -3.61, "lower_mark_eV": -8.4, "upper_mark_eV": -0.9}, "Al 3p": {"electrons_per_atom": 2.2, "centre_eV": -3.56, "lower_mark_eV": -7.4, "upper_mark_eV": -1.6}, "C 2p": {"electrons_per_atom": 3.2, "centre_eV": -5.31, "lower_mark_eV": -7.2, "upper_mark_eV": -3.4}}, "states_at_the_fermi_level_per_eV_per_atom": 0.31, "mean_states_per_eV_per_atom_in_ranges_from_the_fermi_level": {"−1.5 to 0 eV": 0.28, "−0.3 to 0 eV": 0.27, "0 to 0.3 eV": 0.35, "0 to 1.5 eV": 0.49}, "shares_at_the_fermi_level_percent": {"Ta 5d": 84, "Al 3p": 6, "C 2p": 5, "the rest": 4}, "states_at_the_fermi_level_per_eV_per_atom_of_its_element": {"Ta 5d": 0.53, "Al 3p": 0.08, "C 2p": 0.066}}, "structure": {"cell": {"a": 3.075, "c": 13.931}, "sites": [["Ta", "4f", "1/3", "2/3", 0.5904], ["Al", "2c", "1/3", "2/3", 0.25], ["C", "2a", 0, 0, 0]], "relaxed_in": "r²SCAN", "starting_structure": "a calculated one from the Materials Project"}, "ground_state": {"method": "r²SCAN", "program": "our DFT code", "energy_above_hull_meV_per_atom": 5, "magnetic_order": "none"}, "notes_on_the_results": {"notes": ["Within 1.5 eV of the Fermi level the density of states, per eV and atom and averaged over about 0.1 eV, is highest (0.87) at +1.30 eV. Within 1.5 eV of the Fermi level it is lowest (0.23) at −0.35 eV."]}, "run_times": {"this_property": ["Our DFT code, r²SCAN single point with density of states (8 atoms, 507 k-points, 3,125-point k-mesh for the density of states): 12 s on 4 vCPUs (AMD EPYC)."]}}